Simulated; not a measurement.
{"formula": "Ru2HfSn", "space_group": "Fm-3m", "property": "relaxed structure and ground state", "method": {"name": "revPBE+D3", "program": "dft", "in_general": "The crystal is relaxed with density functional theory in a plane-wave PAW code, using revPBE+D3, with spin. That is revPBE, a GGA functional, with the D3(BJ) correction for dispersion forces. DFT starts from a learned potential's guess (PET-MAD or PET-OMat) where that lies near the starting structure, and from the starting structure too where the guess goes far. A few collinear magnetic orders are tried wherever a moment survives, and the relaxation keeps the starting symmetry unless such an order lowers it. All this is at 0 K, for perfectly ordered crystals, without zero-point energy, spin–orbit coupling or a Hubbard U."}, "structure": {"cell": {"a": 6.363}, "sites": [["Ru", "8c", 0.25, 0.25, 0.25], ["Hf", "4a", 0, 0, 0], ["Sn", "4b", 0.5, 0.5, 0.5]], "relaxed_in": "revPBE+D3", "starting_structure": "a calculated one from the Materials Project", "before_relaxation": {"space_group": "Fm-3m", "cell": {"a": 6.402}, "sites": [["Ru", "8c", 0.25, 0.25, 0.25], ["Hf", "4a", 0, 0, 0], ["Sn", "4b", 0.5, 0.5, 0.5]]}}, "values": {"volume_Å3_per_atom": 16.1, "density_g_per_cm3": 12.87, "formation_energy_eV_per_atom": -0.672, "band_gap_eV": 0.0, "magnetic_order": "none"}, "notes_on_the_results": {"notes": ["Relaxed Ru₂HfSn: space group Fm-3m, 4 atoms in the primitive cell, 16.10 Å³ per atom, 12.87 g/cm³", "Neighbours: Ru has 4 Hf at 2.76 Å, 4 Sn at 2.76 Å and 6 Ru at 3.18 Å. Hf has 8 Ru at 2.76 Å and 6 Sn at 3.18 Å. Sn has 8 Ru at 2.76 Å and 6 Hf at 3.18 Å.", "Formation energy: −0.672 eV per atom, from hcp Ru (space group P6_3/mmc), hcp Hf (space group P6_3/mmc) and white Sn (space group I4_1/amd; revPBE+D3 puts this form 96 meV per atom lower than grey Sn).", "Magnetism: no moments. No lower state came from starting with parallel spins.", "Band gap (revPBE+D3): none, as the valence and conduction bands overlap, by at least 0.23 eV. The density of states at the Fermi level, averaged over about 0.1 eV, is 0.06 per eV per atom."]}, "run_times": {"this_calculation": ["The learned potential PET-MAD, first guess at the structure, which DFT may not use (4 atoms): 13 s on 4 vCPUs (AMD EPYC).", "revPBE+D3 single point, 4 runs (4 atoms): from 3 s (8×8×8 k-mesh, light settings) to 5 s (8×8×8 k-mesh, spin-polarised, light settings) on 4 vCPUs, summing to 17 s.", "revPBE+D3 relaxation, 2 runs (4 atoms): 6 s (15×15×15 k-mesh, 3 steps) and 8 s (8×8×8 k-mesh, 5 steps) on 4 vCPUs.", "revPBE+D3 single point with band energies, 3 runs (4 atoms, 9×9×9 k-mesh): from 5 s (bands at 11 k-points) to 9 s (bands at 376 k-points) on 4 vCPUs, summing to 22 s.", "s-dftd3, D3 dispersion energies at several volumes (4 atoms): 1 s on 4 vCPUs (AMD EPYC).", "Together these used 4.5 vCPU-minutes."]}}